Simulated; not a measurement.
{"formula": "BaAuGa2", "space_group": "Cmcm", "property": "Mössbauer parameters", "of": {"nucleus": "197Au"}, "method": {"name": "r²SCAN", "program": "dft", "known_error": "Those of linear gold(I) were 11 to 38% too small, and those of square-planar gold(III) up to 1.9 mm/s off, most of all where the measured one is near zero."}, "notes": ["Spin–orbit coupling is left out, which can move the gradients at and beside Au. In our tests it moved some heavy elements' by next to nothing, and Bi's in Bi₂Se₃ by over half.", "Where the asymmetry is near 1, the signs and Vzz's axis say little.", "The line was fitted to shifts from −1.47 to +2.45 mm/s, so one outside that range may be further off."], "values": {"sites": {"Au": {"isomer_shift_mm_per_s": null, "quadrupole_splitting_mm_per_s": 1.64, "Vzz_1e21_V_per_m2": 13.5, "asymmetry": 0.97, "Vzz_axis": "along b"}}}, "structure": {"cell": {"a": 4.357, "b": 12.469, "c": 7.314}, "sites": [["Ba", "4c", 0, 0.0528, 0.25], ["Au", "4c", 0, 0.7767, 0.25], ["Ga", "8f", 0, 0.3305, 0.0629]], "relaxed_in": "r²SCAN", "starting_structure": "a calculated one from the Alexandria database"}, "ground_state": {"method": "r²SCAN", "program": "dft", "energy_above_hull_meV_per_atom": 65, "magnetic_order": "none"}, "notes_on_the_results": {"notes": ["The parameters are for atoms at rest. Velocities are for the γ ray of 77.3 keV. The splitting has the sign of eQVzz, for the ground level's tabulated quadrupole moment Q of +547 mb (Stone, IAEA, INDC(NDS)-0833, 2021).", "At Au the isomer shift comes out as +4.16 mm/s.", "By Löwdin's projections in the DFT code, Au's d orbitals hold 9.54 electrons, and dxy + dx²−y² − (dxz + dyz)/2 − dz² is −0.07, with z along the axis of Vzz. These counts move charge from anions to cations, so they compare only between sites with like neighbours, and to about 0.03 electron. A positive imbalance makes Vzz more positive, but uneven p orbitals, which aren't counted, often outweigh it.", "The isomer shift is against a source in Pt, from the density at the nucleus by a straight line that is fitted to the measured shifts of 12 sites. It misses those by nearly a fifth of their range, so the shift isn't given as a value."]}, "run_times": {"this_property": ["r²SCAN single point with electric field gradients (8 atoms, 2,100 k-points): 89 s on 4 vCPUs (Intel Xeon).", "r²SCAN single point with electric field gradients on a coarser k-mesh as a check (8 atoms, 900 k-points): 61 s on 4 vCPUs (Intel Xeon).", "r²SCAN single point (8 atoms, 480 k-points): 32 s on 4 vCPUs (AMD EPYC).", "Together these used 12 vCPU-minutes."]}}